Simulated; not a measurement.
{"formula": "Zr2Ti4Co3N3", "space_group": "C2/c", "property": "magnetic ground state among collinear orders", "method": {"name": "r²SCAN", "program": "dft", "known_error": "On metals of V to Ni other than oxides and halides in our tests, it told rightly whether a magnet has a net moment or is an antiferromagnet in 82 of 96, made strong magnets' net moments 14% too large on average, and gave moments to 13 of 22 that have no magnetic order. Its competing phases and elements may have used any of our builds. Put on one zero, their energies agreed within 0.13 meV per atom in nine of ten, but about one magnetic run in fifty ended in another state."}, "notes": ["The moments are spins alone, and a site's is that within a sphere whose radius is about 0.4 of its atom's shortest bond.", "A label such as Ti2 counts that element's sites, in the structure's order.", "Plain r²SCAN's moments in the antiferromagnetic metals that we tested were about right where the measured ones are large, but 1 to 2 μB too high where those are about 2 μB or less. Plain r²SCAN also gives moments, small or large, to many metals that have no magnetic order."], "caution": "Some of these results are doubtful; see the notes after them.", "structure": {"cell": {"a": 8.986, "b": 5.223, "c": 13.112, "beta": 103.48}, "sites": [["Zr", "8f", 0.0418, 0.0834, 0.8792], ["Ti", "8f", 0.1128, 0.4118, 0.0881], ["Ti", "8f", 0.2234, 0.4176, 0.4117], ["Co", "4e", 0, 0.4204, 0.25], ["Co", "8f", 0.2471, 0.1635, 0.25], ["N", "4c", 0.25, 0.25, 0], ["N", "8f", 0.0836, 0.2514, 0.4996]], "relaxed_in": "r²SCAN", "starting_structure": "a calculated one from the Open Quantum Materials Database"}, "values": {"magnetic_order": "antiferromagnetic", "kind_of_order_is_decided_in_this_method": false, "net_moment_μB_per_formula_unit": 0.0, "site_moments_μB": {"Zr": [0.05, -0.05, 0.02, -0.02], "Ti2": [0.06, -0.06, 0.02, -0.02], "Co1": [1.42, -1.42], "Co2": [1.41, -1.41, 1.13, -1.13]}, "list_of_orders": [{"order": "spins opposed in half of the Co1–Co2 pairs at 2.60 Å, all of the Co2–Co2 pairs at 2.60 Å, none of the Co1–Co1 pairs at 6.62 Å and all of the Co2–Co2 pairs at 6.63 Å", "energy_meV_per_magnetic_atom": -8.1}, {"order": "the ground state's order (spins opposed in half of the Co1–Co2 pairs at 2.60 Å, all of the Co2–Co2 pairs at 2.60 Å, all of the Co1–Co1 pairs at 6.62 Å and all of the Co2–Co2 pairs at 6.63 Å)", "energy_meV_per_magnetic_atom": -7.8}, {"order": "spins opposed in half of the Co1–Co2 pairs at 2.60 Å, none of the Co2–Co2 pairs at 2.60 Å, none of the Co1–Co1 pairs at 6.62 Å and all of the Co2–Co2 pairs at 6.63 Å", "energy_meV_per_magnetic_atom": -7.3}, {"order": "spins opposed in all of the Co1–Co2 pairs at 2.60 Å, none of the Co2–Co2 pairs at 2.60 Å, all of the Co1–Co1 pairs at 6.62 Å and all of the Co2–Co2 pairs at 6.63 Å", "energy_meV_per_magnetic_atom": -5.8}, {"order": "parallel spins", "energy_meV_per_magnetic_atom": 0}]}, "ground_state": {"method": "r²SCAN", "program": "dft", "energy_above_hull_meV_per_atom": 87}, "notes_on_the_results": {"notes": ["By their coarse meshes of k-points, the list's energies can be several meV off.", "The magnetic order is undecided, since the lowest states are too close to rank with confidence. One of them has a net moment of 0.6 μB per formula unit, and the values are for another. Spins are opposed in half of the Co1–Co2 pairs at 2.60 Å and in all of the Co2–Co2 pairs at 2.61 Å.", "This is the lowest state found from 21 collinear starts. The list's distances and energies, per Co, are from rougher runs with fewer k-points, on the structure relaxed from parallel spins. With the two compared states relaxed and with the full k-points, this state lies 15.5 meV per Co below parallel spins. The order that is lowest in the list ends 2.9 meV per Co above this one. The list leaves out further states, from −7.2 up.", "In its magnetic order, a distortion strains the crystal by up to 0.7%, which is averaged out in the structure that is given."]}}